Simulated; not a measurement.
{"series": "Core levels of the products of the adsorption of NF3 on the close-packed faces of bare metals", "what_changes": "the metal", "about": "These values are gathered from the members' own records, and the series may have further members that aren't given here. A pair of members is compared in the methods that have both. The methods disagree on it if two put it in opposite orders, each by more than any stated margin, and it's otherwise too close to tell if one is within that margin. Signs are counted likewise. A percentage is null where the mean size is within the margin. Agreement between methods doesn't show that they're right.", "quantities": [{"quantity": "F 1s binding energy from the Fermi level, in eV", "methods_and_checks": ["Plane-wave PAW DFT in VASP 6.6.1, as the difference of total energies with and without a core hole, corrected on a surface for the hole's periodic images. Each functional takes the same structure, which r²SCAN+rVV10 in our DFT code relaxed, mostly from a learned potential's proposal. Each element's binding energies are tied to one measured line, so the functionals' agreement on their size shows little, and it's their changes between members that test them. The runs have a frozen core, and on our test molecules r²SCAN's 2p shifts of Al, Si, P and S were on average 6 to 7% larger than all-electron PySCF's, by up to 0.6 eV, and some metals' were off by as large a share or more. A small shift whose initial- and final-state parts nearly cancel can be off by a larger one. A member with unlike atoms of an element gives the sort that its note names. Unless the quantity names an element, that atom can be of another element from one member to the next, as the one that binds comes first. Outside metals each face has its own zero, its vacuum level, so a change of binding energy between faces includes that of their potentials, and spectra wouldn't show it as it stands. Members can differ in their site and coverage, and their own records have the known errors."], "members": [{"member": "bare Al(111)", "note": "1s of F, bonded to 2 Al of the surface; its sort is unchecked against measurements", "r²SCAN": 686.03, "RPBE": 685.88, "PBEsol": 686.01}, {"member": "bare Co(0001)", "note": "1s of F, bonded to 3 Co of the surface; its sort is unchecked against measurements", "r²SCAN": 683.78, "RPBE": 683.72, "PBEsol": 683.82}, {"member": "bare Cu(111)", "note": "1s of F, bonded to 3 Cu of the surface; its sort is unchecked against measurements", "r²SCAN": 682.98, "RPBE": 683.01, "PBEsol": 683.08}, {"member": "bare Mo(110)", "note": "1s of F, bonded to 3 Mo of the surface; its sort is unchecked against measurements", "r²SCAN": 684.73, "RPBE": 684.68, "PBEsol": 684.8}, {"member": "bare Ru(0001)", "note": "1s of F, bonded to 3 Ru of the surface; its sort is unchecked against measurements", "r²SCAN": 683.1, "RPBE": 683.14, "PBEsol": 683.28}, {"member": "bare Rh(111)", "note": "1s of F, bonded to 3 Rh of the surface; its sort is unchecked against measurements", "r²SCAN": 682.63, "RPBE": 682.67, "PBEsol": 682.79}, {"member": "bare Pd(111)", "note": "1s of F, bonded to 3 Pd of the surface; its sort is unchecked against measurements", "r²SCAN": 682.01, "RPBE": 682.06, "PBEsol": 682.16}, {"member": "bare Ta(110)", "note": "1s of F, bonded to 3 Ta of the surface; its sort is unchecked against measurements", "r²SCAN": 685.69, "RPBE": 685.63, "PBEsol": 685.76}, {"member": "bare W(110)", "note": "1s of F, bonded to 3 W of the surface; its sort is unchecked against measurements", "r²SCAN": 685.02, "RPBE": 684.98, "PBEsol": 685.09}, {"member": "bare Ir(111)", "note": "1s of F, bonded to Ir of the surface; its sort is unchecked against measurements", "r²SCAN": 681.74, "RPBE": 681.86, "PBEsol": 681.95}, {"member": "bare Pt(111)", "note": "1s of F, bonded to Pt of the surface; its sort is unchecked against measurements", "r²SCAN": 681.33, "RPBE": 681.44, "PBEsol": 681.51}], "agreement": {"margin": 0.1, "all methods": {"on_each_member's_sign": {"agree": 11, "disagree": 0}, "on_each_pair's_order": {"agree": 55, "disagree": 0}}, "RPBE against r²SCAN": {"on_each_member's_sign": {"agree": 11, "disagree": 0}, "on_each_pair's_order": {"agree": 55, "disagree": 0}, "mean_difference": 0.00273, "mean_absolute_difference_as_percent_of_the_mean_size": 0.0, "mean_absolute_difference_in_changes_between_members_as_percent_of_their_mean_size": 4.9}, "PBEsol against r²SCAN": {"on_each_member's_sign": {"agree": 11, "disagree": 0}, "on_each_pair's_order": {"agree": 55, "disagree": 0}, "mean_difference": 0.11, "mean_absolute_difference_as_percent_of_the_mean_size": 0.0, "mean_absolute_difference_in_changes_between_members_as_percent_of_their_mean_size": 4.3}}}, {"quantity": "shift from free NF3's F bonded to N, in eV", "methods_and_checks": ["Plane-wave PAW DFT in VASP 6.6.1, as the difference of total energies with and without a core hole, corrected on a surface for the hole's periodic images. Each functional takes the same structure, which r²SCAN+rVV10 in our DFT code relaxed, mostly from a learned potential's proposal. Each element's binding energies are tied to one measured line, so the functionals' agreement on their size shows little, and it's their changes between members that test them. The runs have a frozen core, and on our test molecules r²SCAN's 2p shifts of Al, Si, P and S were on average 6 to 7% larger than all-electron PySCF's, by up to 0.6 eV, and some metals' were off by as large a share or more. A small shift whose initial- and final-state parts nearly cancel can be off by a larger one. A member with unlike atoms of an element gives the sort that its note names. Unless the quantity names an element, that atom can be of another element from one member to the next, as the one that binds comes first. Outside metals each face has its own zero, its vacuum level, so a change of binding energy between faces includes that of their potentials, and spectra wouldn't show it as it stands. Members can differ in their site and coverage, and their own records have the known errors."], "members": [{"member": "bare Al(111)", "note": "1s of F, bonded to 2 Al of the surface; counted from free NF3's F bonded to N; its sort is unchecked against measurements", "r²SCAN": -4.7, "RPBE": -4.75, "PBEsol": -4.67}, {"member": "bare Co(0001)", "note": "1s of F, bonded to 3 Co of the surface; counted from free NF3's F bonded to N; its sort is unchecked against measurements", "r²SCAN": -6.0, "RPBE": -6.09, "PBEsol": -5.85}, {"member": "bare Cu(111)", "note": "1s of F, bonded to 3 Cu of the surface; counted from free NF3's F bonded to N; its sort is unchecked against measurements", "r²SCAN": -6.96, "RPBE": -6.97, "PBEsol": -6.77}, {"member": "bare Mo(110)", "note": "1s of F, bonded to 3 Mo of the surface; counted from free NF3's F bonded to N; its sort is unchecked against measurements", "r²SCAN": -5.43, "RPBE": -5.47, "PBEsol": -5.23}, {"member": "bare Ru(0001)", "note": "1s of F, bonded to 3 Ru of the surface; counted from free NF3's F bonded to N; its sort is unchecked against measurements", "r²SCAN": -6.65, "RPBE": -6.58, "PBEsol": -6.32}, {"member": "bare Rh(111)", "note": "1s of F, bonded to 3 Rh of the surface; counted from free NF3's F bonded to N; its sort is unchecked against measurements", "r²SCAN": -7.03, "RPBE": -6.95, "PBEsol": -6.69}, {"member": "bare Pd(111)", "note": "1s of F, bonded to 3 Pd of the surface; counted from free NF3's F bonded to N; its sort is unchecked against measurements", "r²SCAN": -7.51, "RPBE": -7.46, "PBEsol": -7.22}, {"member": "bare Ta(110)", "note": "1s of F, bonded to 3 Ta of the surface; counted from free NF3's F bonded to N; its sort is unchecked against measurements", "r²SCAN": -4.21, "RPBE": -4.3, "PBEsol": -4.13}, {"member": "bare W(110)", "note": "1s of F, bonded to 3 W of the surface; counted from free NF3's F bonded to N; its sort is unchecked against measurements", "r²SCAN": -4.86, "RPBE": -4.93, "PBEsol": -4.76}, {"member": "bare Ir(111)", "note": "1s of F, bonded to Ir of the surface; counted from free NF3's F bonded to N; its sort is unchecked against measurements", "r²SCAN": -7.49, "RPBE": -7.38, "PBEsol": -7.18}, {"member": "bare Pt(111)", "note": "1s of F, bonded to Pt of the surface; counted from free NF3's F bonded to N; its sort is unchecked against measurements", "r²SCAN": -7.68, "RPBE": -7.62, "PBEsol": -7.42}], "agreement": {"margin": 0.1, "all methods": {"on_each_member's_sign": {"agree": 11, "disagree": 0}, "on_each_pair's_order": {"agree": 52, "disagree": 0, "too_close_to_tell": 3}}, "RPBE against r²SCAN": {"on_each_member's_sign": {"agree": 11, "disagree": 0}, "on_each_pair's_order": {"agree": 53, "disagree": 0, "too_close_to_tell": 2}, "mean_difference": 0.00182, "mean_absolute_difference_as_percent_of_the_mean_size": 1.1, "mean_absolute_difference_in_changes_between_members_as_percent_of_their_mean_size": 5.9}, "PBEsol against r²SCAN": {"on_each_member's_sign": {"agree": 11, "disagree": 0}, "on_each_pair's_order": {"agree": 52, "disagree": 0, "too_close_to_tell": 3}, "mean_difference": 0.207, "mean_absolute_difference_as_percent_of_the_mean_size": 3.3, "mean_absolute_difference_in_changes_between_members_as_percent_of_their_mean_size": 8.7}}}, {"quantity": "N 1s binding energy from the Fermi level, in eV", "methods_and_checks": ["Plane-wave PAW DFT in VASP 6.6.1, as the difference of total energies with and without a core hole, corrected on a surface for the hole's periodic images. Each functional takes the same structure, which r²SCAN+rVV10 in our DFT code relaxed, mostly from a learned potential's proposal. Each element's binding energies are tied to one measured line, so the functionals' agreement on their size shows little, and it's their changes between members that test them. The runs have a frozen core, and on our test molecules r²SCAN's 2p shifts of Al, Si, P and S were on average 6 to 7% larger than all-electron PySCF's, by up to 0.6 eV, and some metals' were off by as large a share or more. A small shift whose initial- and final-state parts nearly cancel can be off by a larger one. A member with unlike atoms of an element gives the sort that its note names. Unless the quantity names an element, that atom can be of another element from one member to the next, as the one that binds comes first. Outside metals each face has its own zero, its vacuum level, so a change of binding energy between faces includes that of their potentials, and spectra wouldn't show it as it stands. Members can differ in their site and coverage, and their own records have the known errors."], "members": [{"member": "bare Al(111)", "note": "1s of N, bonded to 4 Al of the surface; its sort is unchecked against measurements", "r²SCAN": 396.47, "RPBE": 396.48, "PBEsol": 396.72}, {"member": "bare Co(0001)", "note": "1s of N, bonded to 3 Co of the surface; its sort is unchecked against measurements", "r²SCAN": 396.23, "RPBE": 396.52, "PBEsol": 396.79}, {"member": "bare Cu(111)", "note": "1s of N in FN, bonded to F, and to 3 Cu of the surface; its sort is unchecked against measurements", "r²SCAN": 397.9, "RPBE": 397.99, "PBEsol": 398.25}, {"member": "bare Mo(110)", "note": "1s of N, bonded to 4 Mo of the surface; its sort is unchecked against measurements", "r²SCAN": 396.59, "RPBE": 396.69, "PBEsol": 396.92}, {"member": "bare Ru(0001)", "note": "1s of N, bonded to Ru of the surface; its sort is unchecked against measurements", "r²SCAN": 396.86, "RPBE": 396.87, "PBEsol": 397.07}, {"member": "bare Rh(111)", "note": "1s of N, bonded to 3 Rh of the surface; its sort is unchecked against measurements", "r²SCAN": 397.33, "RPBE": 397.43, "PBEsol": 397.64}, {"member": "bare Pd(111)", "note": "1s of N in F2N, bonded to 2 F, and to Pd of the surface; its sort is unchecked against measurements", "r²SCAN": 400.7, "RPBE": 400.65, "PBEsol": 400.83}, {"member": "bare Ta(110)", "note": "1s of N, bonded to 5 Ta of the surface; its sort is unchecked against measurements", "r²SCAN": 397.3, "RPBE": 397.39, "PBEsol": 397.59}, {"member": "bare W(110)", "note": "1s of N, bonded to 3 W of the surface; its sort is unchecked against measurements", "r²SCAN": 396.26, "RPBE": 396.38, "PBEsol": 396.58}, {"member": "bare Ir(111)", "note": "1s of N in FN, bonded to F, and to Ir of the surface; its sort is unchecked against measurements", "r²SCAN": 398.16, "RPBE": 398.18, "PBEsol": 398.4}, {"member": "bare Pt(111)", "note": "1s of N in FN, bonded to F, and to Pt of the surface; its sort is unchecked against measurements", "r²SCAN": 398.18, "RPBE": 398.24, "PBEsol": 398.5}], "agreement": {"margin": 0.1, "all methods": {"on_each_member's_sign": {"agree": 11, "disagree": 0}, "on_each_pair's_order": {"agree": 50, "disagree": 0, "too_close_to_tell": 5}}, "RPBE against r²SCAN": {"on_each_member's_sign": {"agree": 11, "disagree": 0}, "on_each_pair's_order": {"agree": 50, "disagree": 0, "too_close_to_tell": 5}, "mean_difference": 0.0764, "mean_absolute_difference_as_percent_of_the_mean_size": 0.0, "mean_absolute_difference_in_changes_between_members_as_percent_of_their_mean_size": 6.8}, "PBEsol against r²SCAN": {"on_each_member's_sign": {"agree": 11, "disagree": 0}, "on_each_pair's_order": {"agree": 51, "disagree": 0, "too_close_to_tell": 4}, "mean_difference": 0.301, "mean_absolute_difference_as_percent_of_the_mean_size": 0.1, "mean_absolute_difference_in_changes_between_members_as_percent_of_their_mean_size": 8.2}}}, {"quantity": "shift from free NF3's N bonded to 3 F, in eV", "methods_and_checks": ["Plane-wave PAW DFT in VASP 6.6.1, as the difference of total energies with and without a core hole, corrected on a surface for the hole's periodic images. Each functional takes the same structure, which r²SCAN+rVV10 in our DFT code relaxed, mostly from a learned potential's proposal. Each element's binding energies are tied to one measured line, so the functionals' agreement on their size shows little, and it's their changes between members that test them. The runs have a frozen core, and on our test molecules r²SCAN's 2p shifts of Al, Si, P and S were on average 6 to 7% larger than all-electron PySCF's, by up to 0.6 eV, and some metals' were off by as large a share or more. A small shift whose initial- and final-state parts nearly cancel can be off by a larger one. A member with unlike atoms of an element gives the sort that its note names. Unless the quantity names an element, that atom can be of another element from one member to the next, as the one that binds comes first. Outside metals each face has its own zero, its vacuum level, so a change of binding energy between faces includes that of their potentials, and spectra wouldn't show it as it stands. Members can differ in their site and coverage, and their own records have the known errors."], "members": [{"member": "bare Al(111)", "note": "1s of N, bonded to 4 Al of the surface; counted from free NF3's N bonded to 3 F; its sort is unchecked against measurements", "r²SCAN": -13.67, "RPBE": -13.44, "PBEsol": -13.31}, {"member": "bare Co(0001)", "note": "1s of N, bonded to 3 Co of the surface; counted from free NF3's N bonded to 3 F; its sort is unchecked against measurements", "r²SCAN": -12.97, "RPBE": -12.58, "PBEsol": -12.24}, {"member": "bare Cu(111)", "note": "1s of N in FN, bonded to F, and to 3 Cu of the surface; counted from free NF3's N bonded to 3 F; its sort is unchecked against measurements", "r²SCAN": -11.46, "RPBE": -11.29, "PBEsol": -10.96}, {"member": "bare Mo(110)", "note": "1s of N, bonded to 4 Mo of the surface; counted from free NF3's N bonded to 3 F; its sort is unchecked against measurements", "r²SCAN": -12.98, "RPBE": -12.74, "PBEsol": -12.47}, {"member": "bare Ru(0001)", "note": "1s of N, bonded to Ru of the surface; counted from free NF3's N bonded to 3 F; its sort is unchecked against measurements", "r²SCAN": -12.3, "RPBE": -12.14, "PBEsol": -11.88}, {"member": "bare Rh(111)", "note": "1s of N, bonded to 3 Rh of the surface; counted from free NF3's N bonded to 3 F; its sort is unchecked against measurements", "r²SCAN": -11.74, "RPBE": -11.48, "PBEsol": -11.2}, {"member": "bare Pd(111)", "note": "1s of N in F2N, bonded to 2 F, and to Pd of the surface; counted from free NF3's N bonded to 3 F; its sort is unchecked against measurements", "r²SCAN": -8.23, "RPBE": -8.16, "PBEsol": -7.9}, {"member": "bare Ta(110)", "note": "1s of N, bonded to 5 Ta of the surface; counted from free NF3's N bonded to 3 F; its sort is unchecked against measurements", "r²SCAN": -12.02, "RPBE": -11.84, "PBEsol": -11.66}, {"member": "bare W(110)", "note": "1s of N, bonded to 3 W of the surface; counted from free NF3's N bonded to 3 F; its sort is unchecked against measurements", "r²SCAN": -13.03, "RPBE": -12.82, "PBEsol": -12.63}, {"member": "bare Ir(111)", "note": "1s of N in FN, bonded to F, and to Ir of the surface; counted from free NF3's N bonded to 3 F; its sort is unchecked against measurements", "r²SCAN": -10.48, "RPBE": -10.35, "PBEsol": -10.08}, {"member": "bare Pt(111)", "note": "1s of N in FN, bonded to F, and to Pt of the surface; counted from free NF3's N bonded to 3 F; its sort is unchecked against measurements", "r²SCAN": -10.24, "RPBE": -10.11, "PBEsol": -9.8}], "agreement": {"margin": 0.1, "all methods": {"on_each_member's_sign": {"agree": 11, "disagree": 0}, "on_each_pair's_order": {"agree": 52, "disagree": 0, "too_close_to_tell": 3}}, "RPBE against r²SCAN": {"on_each_member's_sign": {"agree": 11, "disagree": 0}, "on_each_pair's_order": {"agree": 52, "disagree": 0, "too_close_to_tell": 3}, "mean_difference": 0.197, "mean_absolute_difference_as_percent_of_the_mean_size": 1.7, "mean_absolute_difference_in_changes_between_members_as_percent_of_their_mean_size": 5.3}, "PBEsol against r²SCAN": {"on_each_member's_sign": {"agree": 11, "disagree": 0}, "on_each_pair's_order": {"agree": 52, "disagree": 0, "too_close_to_tell": 3}, "mean_difference": 0.454, "mean_absolute_difference_as_percent_of_the_mean_size": 3.9, "mean_absolute_difference_in_changes_between_members_as_percent_of_their_mean_size": 6.9}}}, {"quantity": "shift from the substrate's own line, of a surface atom that the species has changed, in eV", "methods_and_checks": ["Plane-wave PAW DFT in VASP 6.6.1, as the difference of total energies with and without a core hole, corrected on a surface for the hole's periodic images. Each functional takes the same structure, which r²SCAN+rVV10 in our DFT code relaxed, mostly from a learned potential's proposal. Each element's binding energies are tied to one measured line, so the functionals' agreement on their size shows little, and it's their changes between members that test them. The runs have a frozen core, and on our test molecules r²SCAN's 2p shifts of Al, Si, P and S were on average 6 to 7% larger than all-electron PySCF's, by up to 0.6 eV, and some metals' were off by as large a share or more. A small shift whose initial- and final-state parts nearly cancel can be off by a larger one. A member with unlike atoms of an element gives the sort that its note names. Unless the quantity names an element, that atom can be of another element from one member to the next, as the one that binds comes first. Outside metals each face has its own zero, its vacuum level, so a change of binding energy between faces includes that of their potentials, and spectra wouldn't show it as it stands. Members can differ in their site and coverage, and their own records have the known errors."], "members": [{"member": "bare Al(111)", "note": "2p3/2 of surface Al bonded to 2 Al, and to 2 F and N of the species; its sort is unchecked against measurements", "r²SCAN": 1.11, "RPBE": 1.09, "PBEsol": 1.03}, {"member": "bare Co(0001)", "note": "2p3/2 of surface Co bonded to 9 Co, and to N of the species; its own record has a doubt; its sort is unchecked against measurements", "r²SCAN": 0.18, "RPBE": 0.18, "PBEsol": 0.17}, {"member": "bare Cu(111)", "note": "2p3/2 of surface Cu bonded to 9 Cu, and to N of the species; its sort is unchecked against measurements", "r²SCAN": -0.1, "RPBE": -0.09, "PBEsol": -0.08}, {"member": "bare Mo(110)", "note": "3d5/2 of surface Mo bonded to 10 Mo, and to N of the species; its sort is unchecked against measurements", "r²SCAN": 0.03, "RPBE": 0.0, "PBEsol": -0.01}, {"member": "bare Ru(0001)", "note": "3d5/2 of surface Ru bonded to 9 Ru, and to N of the species; its sort is unchecked against measurements", "r²SCAN": 1.04, "RPBE": 0.91, "PBEsol": 0.88}, {"member": "bare Rh(111)", "note": "3d5/2 of surface Rh bonded to 9 Rh, and to N of the species; its sort is unchecked against measurements", "r²SCAN": 0.06, "RPBE": 0.03, "PBEsol": 0.01}, {"member": "bare Pd(111)", "note": "3d5/2 of surface Pd bonded to 9 Pd, and to N of the species; its sort is unchecked against measurements", "r²SCAN": 1.11, "RPBE": 1.01, "PBEsol": 0.99}, {"member": "bare Ta(110)", "note": "4f7/2 of surface Ta bonded to 10 Ta, and to N and 2 F of the species; its sort is unchecked against measurements", "r²SCAN": 1.21, "RPBE": 1.12, "PBEsol": 1.1}, {"member": "bare W(110)", "note": "4f7/2 of surface W bonded to 10 W, and to N of the species; its sort is unchecked against measurements", "r²SCAN": -0.08, "RPBE": -0.09, "PBEsol": -0.08}, {"member": "bare Ir(111)", "note": "4f7/2 of surface Ir bonded to 9 Ir, and to N of the species; its sort is unchecked against measurements", "r²SCAN": 0.46, "RPBE": 0.39, "PBEsol": 0.38}, {"member": "bare Pt(111)", "note": "4f7/2 of surface Pt bonded to 9 Pt, and to N of the species; its sort is unchecked against measurements", "r²SCAN": 1.51, "RPBE": 1.36, "PBEsol": 1.33}], "agreement": {"margin": 0.1, "all methods": {"on_each_member's_sign": {"agree": 7, "disagree": 0, "too_close_to_tell": 4}, "on_each_pair's_order": {"agree": 44, "disagree": 0, "too_close_to_tell": 11}}, "RPBE against r²SCAN": {"on_each_member's_sign": {"agree": 7, "disagree": 0, "too_close_to_tell": 4}, "on_each_pair's_order": {"agree": 46, "disagree": 0, "too_close_to_tell": 9}, "mean_difference": -0.0564, "mean_absolute_difference_as_percent_of_the_mean_size": 9.3, "mean_absolute_difference_in_changes_between_members_as_percent_of_their_mean_size": 9.1}, "PBEsol against r²SCAN": {"on_each_member's_sign": {"agree": 7, "disagree": 0, "too_close_to_tell": 4}, "on_each_pair's_order": {"agree": 44, "disagree": 0, "too_close_to_tell": 11}, "mean_difference": -0.0736, "mean_absolute_difference_as_percent_of_the_mean_size": 12.3, "mean_absolute_difference_in_changes_between_members_as_percent_of_their_mean_size": 11.0}}}]}